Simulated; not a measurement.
{"formula": "Sr2VN3", "space_group": "C2/c", "property": "self-trapping of a carrier as a small polaron", "of": {"carrier": "hole"}, "method": {"name": "r²SCAN supercell at one k-point, searched from several distortions in PBEsol, with the carrier's self-interaction avoided by taking its energy from an orbital of the distorted, neutral cell and its forces from a run with a twentieth of it", "program": "VASP 6.6.1, with our DFT code for the permittivities", "known_error": "In 34 cases in oxides and halides, of which only three were free holes, it agreed with measurement on whether a carrier traps itself."}, "notes": ["A starting distortion around a single atom was calculated for N, and for no other element. A lower state may have been missed, since the starting structures covered three of the four sites of N.", "Only a few of the crystal's bonds and sites were distorted, so a trap elsewhere isn't ruled out.", "The remaining notes are on the crystal's structure and ground state.", "The gap in r²SCAN is typically 20 to 30% too narrow, by our tests."], "structure": {"cell": {"a": 5.703, "b": 10.987, "c": 12.296, "beta": 90.75}, "sites": [["Sr", "8f", 0.2456, 0.1109, 0.4228], ["Sr", "8f", 0.2464, 0.1973, 0.8539], ["V", "8f", 0.2449, 0.4978, 0.3359], ["N", "4e", 0, 0.0237, 0.25], ["N", "4e", 0, 0.5516, 0.25], ["N", "8f", 0.2239, 0.3399, 0.3666], ["N", "8f", 0.2394, 0.0894, 0.0467]], "relaxed_in": "r²SCAN", "starting_structure": "a calculated one from the Materials Project"}, "values": {"trapping_energy_eV": 0.0}, "ground_state": {"method": "r²SCAN", "program": "our DFT code", "energy_above_hull_meV_per_atom": 0, "magnetic_order": "none"}, "notes_on_the_results": {"notes": ["The supercell has 72 atoms, and its images lie 10.2 Å apart. In that cell, at one mean-value k-point, away from Γ, VASP relaxed three starting distortions with PBEsol, in which none bound the hole, and then the likeliest of them with r²SCAN. In r²SCAN, at that k-point, the undistorted cell's highest filled orbital is 93% on N, counting only what lies within spheres about the atoms.", "No self-trapped hole was found. From the likeliest starting structure it spread too far to count as localised in both functionals, even when the forces that it exerts on the atoms were artificially increased. So the trapping energy is given as 0. A large polaron, wider than the cell, isn't ruled out."]}, "run_times": {"this_property": ["Our DFT code, r²SCAN single point (24 atoms, 30 k-points): 16 s on 4 vCPUs (AMD EPYC).", "Our DFT code, r²SCAN DFPT Γ-point phonons, permittivity and Born charges with their ground state (24 atoms, 48 k-points, further k-points of its own for the field's response): 99 s on 16 vCPUs (AMD EPYC).", "pydefect, finite-size charge corrections, 3 runs: 2 to 3 s each on 4 vCPUs (AMD EPYC), summing to 7 s."]}}